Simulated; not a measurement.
{"material": "amorphous C₇₈Si₁₂N₁₀ at 2.851 g/cm³", "nominal_atomic_percent": {"C": 78.0, "N": 10.0, "Si": 12.0}, "how_its_cells_were_made": "Learned potentials (NEPs) cooled 6 melts of about 100 atoms (starting temperature 4600 to 5200 K) at 11 to 180 K/ps, at the stated density. Of several coolings of each, the amorphous one of lowest energy was annealed by the learned potential PET-MAD. The amorphous ones were 6 from NEP89. VASP, in r²SCAN+rVV10 without spin, then relaxed each glass's atoms at 0 K. Springs hindered gas molecules from forming while it was hot. The density is an input. So fast a quench leaves far more dangling bonds than a real film has, and the composition may really crystallise or unmix.", "caution": "Some of these results are doubtful; see the notes after them.", "cell": "Number 6 of 6. One cell's values scatter about the glass's.", "atoms_in_the_cell": {"C": 78, "N": 10, "Si": 12}, "structure": {"method": "A learned potential's quench, last relaxed in r²SCAN+rVV10 by our DFT code.", "cubic_cell_side_angstrom": 9.373, "positions_angstrom": {"C": [[9.34, 9.07, 6.45], [8.31, 2.7, 3.07], [5.77, 3.33, 1.8], [4.11, 2.19, 6.29], [7.95, 3.89, 8.48], [4.21, 8.03, 5.26], [0.46, 4.91, 7.58], [7.81, 7.4, 6.75], [4.09, 4.53, 6.22], [8.97, 1.57, 3.66], [8.76, 3.27, 6.05], [8.42, 4.62, 1.54], [1.58, 4.14, 5.67], [8.82, 4.0, 7.26], [5.73, 4.98, 4.09], [5.16, 7.87, 1.18], [4.23, 6.74, 4.84], [1.43, 5.1, 6.65], [8.66, 7.0, 5.7], [5.66, 1.33, 3.08], [5.09, 4.39, 8.65], [1.54, 0.73, 1.12], [6.33, 3.27, 6.48], [7.21, 1.24, 5.27], [3.88, 4.66, 7.76], [7.46, 6.77, 2.72], [5.92, 2.82, 3.26], [5.0, 3.62, 4.24], [5.02, 3.43, 5.8], [4.0, 7.06, 8.54], [6.0, 4.76, 1.5], [7.17, 4.73, 3.75], [8.18, 8.75, 7.18], [0.31, 5.33, 8.94], [5.05, 2.8, 8.83], [2.51, 0.74, 2.38], [6.01, 2.14, 7.61], [8.09, 7.91, 2.01], [7.26, 1.56, 8.19], [0.25, 0.1, 1.38], [2.46, 6.15, 6.62], [5.15, 1.19, 6.79], [3.6, 1.79, 4.93], [5.11, 1.01, 1.6], [5.83, 0.77, 5.52], [6.16, 8.51, 3.8], [5.29, 2.4, 0.92], [0.85, 2.11, 4.3], [3.81, 0.28, 1.85], [7.91, 2.48, 8.9], [8.37, 3.16, 1.82], [5.36, 6.28, 4.11], [2.92, 4.28, 5.15], [7.41, 0.1, 8.15], [7.91, 0.77, 4.18], [7.23, 5.28, 2.26], [6.03, 9.09, 0.94], [4.82, 1.01, 4.33], [3.5, 3.28, 4.17], [8.56, 4.77, 0.08], [5.38, 5.3, 0.42], [3.41, 6.02, 7.81], [6.28, 7.35, 8.56], [8.46, 0.76, 1.22], [3.45, 5.69, 5.5], [0.6, 3.19, 5.32], [3.93, 8.3, 1.66], [6.29, 7.21, 3.52], [7.34, 9.24, 1.76], [6.48, 8.73, 8.87], [8.65, 2.18, 0.75], [7.27, 3.26, 3.94], [7.43, 2.74, 5.53], [6.84, 6.65, 7.49], [6.87, 0.26, 3.18], [5.23, 6.79, 0.09], [5.19, 8.98, 4.74], [0.05, 8.16, 1.9]], "N": [[2.81, 7.43, 1.7], [0.89, 6.04, 3.41], [1.5, 8.14, 8.36], [1.14, 0.46, 6.62], [1.84, 2.32, 8.43], [0.3, 7.97, 5.65], [3.29, 8.63, 6.13], [2.03, 9.15, 3.54], [1.73, 3.58, 1.76], [1.24, 5.86, 0.45]], "Si": [[8.57, 6.05, 4.14], [1.5, 7.64, 2.85], [4.09, 9.16, 7.69], [1.98, 0.77, 5.02], [1.78, 7.87, 6.65], [6.6, 4.76, 7.58], [1.96, 0.48, 8.5], [2.23, 2.56, 3.05], [3.35, 2.85, 7.92], [0.86, 5.06, 1.97], [1.15, 2.45, 0.59], [2.28, 7.12, 0.11]]}}, "density": {"method": "It's an input.", "g_per_cm3": 2.85}, "pressure": {"method": "The static pressure at that density, in r²SCAN+rVV10 by our DFT code.", "known_error": "It was within 1.5 GPa of VASP's in 19 films. It depends on the quench, and isn't a prediction of a deposited film's stress.", "gpa": 3.7}, "thermal_conductivity": {"method": "Calculated by the harmonic theory of Allen and Feldman, in r²SCAN+rVV10 without spin, by our plane-wave PAW DFT code. That relaxed the cell's atoms again at its volume, to 0.003 eV/Å, and found its force constants by perturbation theory, at 500 eV and the k-point (¼, ¼, ¼). They were interpolated to 4×4×4 wavevectors. The long-ranged forces of the Born charges are left out in this cell, where the filled and empty levels at that k-point, which may be a defect's, lie within 0.5 eV, and the levels there are smeared by 0.05 eV. A mode's diffusivity sums its couplings to the others by the heat flux, and we gave that sum's delta function a Gaussian's standard deviation of 2.6 meV, which is four spacings of the lower half of the modes. The modes have Bose–Einstein statistics, and the structure is frozen at every temperature. Anharmonicity, the long free paths of sound waves, any electrons' heat and a film's interfaces are left out.", "known_error": "It failed its check, and can read far too low. For 17 films of silicon nitride, silicon and carbon at room temperature, it gave a median 0.7 of the measured value, and 0.4 to 1.0 for eight in ten. It told them apart no better than one constant does. Hydrogenated silicon came out at a third of the measured value, and a bulk diamond-like carbon at under a tenth. Three carbon films read 0.8 to 1.5 at room temperature, and 0.4 to 0.9 at 100 K.", "cautions": ["Some of these results are doubtful; see the notes after them."], "at_300_k_w_per_m_k": 1.48, "along_x_y_and_z_at_300_k_w_per_m_k": [1.36, 1.64, 1.43], "by_temperature_w_per_m_k": {"100 K": 0.403, "150 K": 0.721, "200 K": 1.02, "250 K": 1.27, "300 K": 1.48, "400 K": 1.78, "500 K": 1.98, "600 K": 2.11}, "notes_on_the_results": {"cautions": ["In this cell, halving or doubling the Gaussian changes the value at 100 K by 21%."]}}, "notes_on_the_results": {"caution": ["Some or all of this glass's cells have partly unmixed, into domains about as wide as a cell. So the values can depend on the cell's size, and needn't be a uniform glass's."]}, "run_times": ["r²SCAN+rVV10 relaxation, perturbation theory and Allen–Feldman sums in our DFT code (100 atoms): 364 s on 16 vCPUs (AMD EPYC)."]}